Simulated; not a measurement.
{"fragment": "RuF5", "formula": "RuF5", "covered_by": "NH*, 8 in the cell, or 7.9 a nm²", "face": "Ru(0001)", "about": "Part of a network of reactions for the thermal atomic layer deposition of Ru on itself. The slab was cut from the crystal at rev-vdW-DF2's lattice (a = 2.711, c = 4.276 Å), and is 6.4 Å thick, with its lowest 50% of atoms held. In rev-vdW-DF2's tests of this slab with Cl, CO and an adatom, a finer k-mesh than the energies' moved an energy of adsorption by up to 0.01 eV (0.5%), a wider cell (where the site was the same) by 0.01 eV (0.6%), and more held layers by 0.07 eV (3.3%), where the percentages are of those energies' mean size.", "method": "Plane-wave PAW DFT in our DFT code. rev-vdW-DF2 made the structures and vibrations, from starts that learned potentials proposed, and r²SCAN+rVV10, optB88-vdW and RPBE are single points on those structures. optB88-vdW is close kin to rev-vdW-DF2, so their agreement shows little. RPBE has no dispersion, so it binds large fragments too weakly, to the slab and to each other. A star marks what is adsorbed. Energies are electronic, with no zero-point energy unless they say so. PET-MAD ran with D3 dispersion. The slab is Ru64, with its lowest 32 atoms held, in a cell of 1.02 nm² by 22.5 Å, with a dipole correction. Its k-mesh is 2×2 shifted for structures and 3×3 shifted for energies, which are extrapolated from a Gaussian smearing of 0.2 eV. Each energy had a search for lower electronic states. rev-vdW-DF2's also tested for a magnet, and the other methods have spin only where it found one. In a bond or a structure the slab's atoms are marked (s) and the layer's (l), and z is from the slab's highest atom under the layer alone. Atoms count as bonded within 1.22 times the sum of their covalent radii plus 0.1 Å, and hollows of different stacking aren't told apart. Wavenumbers are with the slab held still, so by the reduced mass the stretch of a bond to one of its atoms is too low, by up to about half where that atom is much the lighter. The layer is held still too, so the stretch of a heavy atom's bond to one of its light atoms can be several times too low. The layer's copies are spectators, and whatever the equation names is added to them. Every structure has that same count, which stay whole on the slab but are arranged anew, and its energy is taken against the layer alone, as its own search arranged it, which needn't be the lowest way. What is added can squeeze the spectators into the rest of a small cell, which can cost more than on a wide face at this coverage. Only a metal atom that is added, bare or in a complex, may bond to spectators, and not if one of its ligands is their like. Any other bond to one counts as another species, and so as another step. Whether such a layer would form, or last at a process's temperature, isn't tested here.", "the_layer_alone_in_rev-vdW-DF2": {"copies_by_their_bonds": {"N to 3 Ru": 8}}, "known_errors": ["Against 9 binding energies of H, O and small molecules on Ru, Rh and Ir, derived from measurements, the mean absolute error was 0.33 eV (29% of the mean size) in rev-vdW-DF2, 0.49 (43%) in r²SCAN+rVV10, 0.33 (29%) in optB88-vdW and 0.29 (25%) in RPBE. In rev-vdW-DF2, all of them were too strong. RPBE's error is mostly that of NH₃ and two alkanes, which it binds too weakly or not at all. In rev-vdW-DF2, 7 differences between them of over 0.2 eV (0.61 on average) were 25% off, and 100% had the right sign. So rev-vdW-DF2 missed our pass mark (0.2 eV and 25%, with differences under 50% off and 85% right in sign). Trends between faces are barely tested. No measured case had a halogen, a precursor or a large ligand, or was on Mo or a compound.", "In all 26 whole reactions that were checked against tabulated enthalpies (of metal halides, carbonyls and RuO₄), all four methods put the way from the gaseous precursor to the film too far uphill, by a mean 1.6 to 1.9 eV a molecule (47% to 57% of the mean size). Their spread doesn't show this error, and how it's shared among the steps is unknown.", "That check is of clean faces. Among spectators only two values were checked, water's binding among O on Ru and CO's barrier to burning among O on Rh (with 0.44 of a layer, against the measured 0.5), and the mean absolute error was 0.18 eV (20% of the mean size) in rev-vdW-DF2, 0.33 (37%) in r²SCAN+rVV10, 0.18 (21%) in optB88-vdW and 0.27 (30%) in RPBE. These are too few for a pass.", "A lower arrangement may exist. A fragment that is no step's reactant has seldom had such a start.", "Of 161 random states and tops on covered faces, a search twice as long from another seed found one lower by over 0.1 eV for 29 (18%), by 1.12 eV at most, and only a higher one for 25. It found one for 1 of the 2 that had none.", "In 14 random cases with no spin in the narrower cells, VASP's r²SCAN+rVV10 gave the saddles' heights over their two ends within 0.008 eV of this program's on average (1.0% of their mean size), and 0.04 eV at worst."], "search": "The learned potential PET-MAD relaxed 56 starts, and then 48 changes to the lowest. The starts brought the free molecule down onto the layer or into a hole in it, or took its poses from the clean face, so a lower form may lie behind a barrier. Another learned potential relaxed the lowest again. DFT relaxed 2 of the proposed structures.", "reaction": "RuF5(g) → RuF5*", "its_energy_eV": {"covered": {"rev-vdW-DF2": -4.2, "r²SCAN+rVV10": -4.81, "optB88-vdW": -4.3, "RPBE": -2.07, "range": "2.74 eV, 71% of their mean size (0.61 eV without RPBE)", "signs": "agree"}, "clean": {"rev-vdW-DF2": -4.43, "r²SCAN+rVV10": -4.91, "optB88-vdW": -4.51, "RPBE": -2.82}}, "rise_from_the_clean_face_eV": {"rev-vdW-DF2": 0.23, "r²SCAN+rVV10": 0.1, "optB88-vdW": 0.21, "RPBE": 0.75, "range": "0.65 eV, 202% of their mean size (0.13 eV without RPBE)", "signs": "agree"}, "entrance": "PET-MAD pressed the molecule through the layer onto the slab and lifted it off in several ways, and DFT relaxed only the highest point of the lowest one or two, with the height of its centre held and springs that keep its bonds from stretching far, which can raise it. A point whose layer then moved by over 0.8 Å is passed over, so the easiest way in may be lower. It lay 3.9 Å from the slab, and at -1.91 eV against the free molecule in rev-vdW-DF2. So no clear barrier over the gas was seen, but the potential may hide one further in.", "in_rev-vdW-DF2": {"bonded": "Ru to 3 Ru; F to 1 Ru (×4)", "bonded_on_the_clean_face": "Ru to 3 Ru; F to 1 Ru (×4)", "bonds_to_the_slab_Å": {"Ru1–Ru(s)": [2.54, 2.68, 2.68], "F3–Ru(s)": [2.17], "F4–Ru(s)": [2.17], "F5–Ru(s)": [2.22], "F6–Ru(s)": [2.22]}, "own_bonds_Å": {"Ru1–F2": 1.92, "Ru1–F3": 2.0, "Ru1–F4": 2.0, "Ru1–F5": 2.07, "Ru1–F6": 2.07}, "bader_charge_e": -1.68, "bader_charges_e": {"Ru1": 1.39, "F2": -0.58, "F3": -0.61, "F4": -0.61, "F5": -0.64, "F6": -0.64}, "work_function_eV": {"the_layer_alone": 3.14, "with_it": 4.74}, "wavenumbers_cm-1": "86 96 105 146 159 181 193 205 247 272 285 296 311 405 409 485 486 565", "to_the_nearest_spectators_Å": ["F5–N(l) 2.62", "F6–N(l) 2.62", "F4–N(l) 2.91"], "structure_Å": "Ru1 0.00 0.00 1.96; F2 0.20 -0.12 3.86; F3 -0.45 1.94 2.07; F4 -1.91 -0.58 2.07; F5 0.23 -2.06 2.01; F6 1.90 0.83 2.01; Ru(s) -1.61 -0.65 -0.08; Ru(s) 1.13 -0.65 -0.22; Ru(s) -0.24 1.72 -0.08; Ru(s) -0.21 -2.89 0.00; Ru(s) 2.40 1.63 0.00; N(l) -0.15 -4.50 1.14; N(l) 3.82 2.38 1.14; N(l) -4.26 -2.08 1.21"}, "run_times": ["a search for a fragment's layers with the learned potential PET-MAD (104 atoms): 1,012 s on 16 vCPUs (AMD EPYC).", "anneals by molecular dynamics, and relaxations with a learned potential, and not DFT (80 atoms): 94 s on one shared H100.", "relaxations with a learned potential, and not DFT, 2 runs (80 to 86 atoms): 1 s each on one shared H100.", "rev-vdW-DF2 relaxation of a slab in our DFT code, 7 runs (80 to 86 atoms): 38 to 372 s each on 16 vCPUs (AMD EPYC, Intel Xeon).", "rev-vdW-DF2 single point on a slab in our DFT code, with a search for lower electronic states, 6 runs (80 to 86 atoms): 19 to 514 s each on 16 vCPUs (AMD EPYC, Intel Xeon).", "a search for a fragment's poses with the learned potential PET-MAD (70 atoms): 633 s on 16 vCPUs (AMD EPYC).", "a search for a fragment's poses among spectators with the learned potential PET-MAD (86 atoms): 1,221 s on 16 vCPUs (Intel Xeon).", "r²SCAN+rVV10 single point on a slab in our DFT code, with a search for lower electronic states, 4 runs (80 to 86 atoms): 102 to 2,027 s each on 16 vCPUs (AMD EPYC, Intel Xeon).", "optB88-vdW single point on a slab in our DFT code, with a search for lower electronic states, 4 runs (80 to 86 atoms): 37 to 243 s each on 16 vCPUs (AMD EPYC, Intel Xeon).", "RPBE single point on a slab in our DFT code, with a search for lower electronic states, 4 runs (80 to 86 atoms): 26 to 242 s each on 16 vCPUs (AMD EPYC).", "rev-vdW-DF2 force constants of an adsorbate by finite differences in our DFT code (86 atoms): 583 s on 16 vCPUs (Intel Xeon).", "rev-vdW-DF2 relaxation with a molecule's height held in our DFT code, with the learned potential PET-MAD choosing the steps (86 atoms): 407 s on 16 vCPUs (Intel Xeon)."]}